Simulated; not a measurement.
{"formula": "TiCr2Ni9", "space_group": "P4/mmm", "property": "relaxed structure and formation energy", "method": {"name": "r²SCAN", "program": "dft", "known_error": "On magnetic metals in our tests, it missed measured formation enthalpies by 0.08 eV per atom and volumes by 2% on average. Its competing phases and elements may have used any of our builds. Put on one zero, their energies agreed within 0.13 meV per atom in nine of ten, but about one magnetic run in fifty ended in another state."}, "notes": ["A learned potential took the relaxation's first steps, and DFT finished it. No distortion of lower symmetry was looked for, except any that an order of spins or orbitals brings, so the crystal may be unstable against one.", "The hull is built from a list of measured and predicted phases of these elements, in the same method. Most of those were relaxed by a learned potential and then loosely by DFT, which in a few left the potential's cell as it was.", "In our tests the cohesive energies of 22 transition metals missed by 0.4 eV per atom on average, and a compound carries its elements' errors in proportion.", "The states at the Fermi level are averaged over about 0.1 eV.", "A label such as Ni1 counts that element's sites, in the structure's order.", "Our list of phases has no other structure of this formula, so none was compared.", "r²SCAN puts the magnetic metals Cr, Fe and Co too low in energy beside many of their compounds, so one that has been made can seem unstable, most of all where that element is among its competing phases. In our tests, the formation energies of CoSb, Co₂P, Zr₂Co, HfCo₂, FeGe, FeSi and Cr₃Si lay about 0.1 to 0.2 eV per atom above measured ones, but those of Pt's alloys with Cr or Fe (CrPt₃, FePt, FePt₃ and Fe₃Pt) lay about as far below.", "r²SCAN can give a metal moments that are too large, or that the real one lacks, and can choose the wrong order."], "values": {"formation_energy_eV_per_atom": -0.13, "energy_above_hull_meV_per_atom": 25, "cohesive_energy_eV_per_atom": 4.59, "band_gap_eV": 0.0, "states_at_fermi_level_per_eV_per_atom": 0.78, "unenhanced_sommerfeld_coefficient_mJ_per_K2_per_mol_of_atoms": 1.83, "density_g_per_cm3": 8.45, "volume_Å3_per_atom": 11.13, "magnetic_order": "ferromagnetic", "kind_of_order_is_decided_in_this_method": true, "net_moment_μB_per_formula_unit": 4.61, "dimensions_of_bonding": 3, "is_polar": false, "nearest_neighbours_Å": {"Cr–Ni": 2.48, "Ni–Ni": 2.5, "Ti–Ni": 2.51}, "neighbours": {"Ti": "12 Ni (4 at 2.51 and 8 at 2.52 Å) [cuboctahedron]", "Cr": "12 Ni (4 at 2.48, 4 at 2.51 and 4 at 2.52 Å) [cuboctahedron]", "Ni1": "4 Ti at 2.51 Å and 8 Ni at 2.52 Å [cuboctahedron]", "Ni2": "4 Cr at 2.48 Å and 8 Ni (4 at 2.50 and 4 at 2.51 Å) [cuboctahedron]", "Ni3": "8 Ni at 2.50 Å and 4 Cr at 2.51 Å [cuboctahedron]", "Ni4": "8 Ni (2 at 2.50, 4 at 2.51 and 2 at 2.52 Å), 2 Cr at 2.52 Å and 2 Ti at 2.52 Å [cuboctahedron]"}, "shortest_distances_of_other_pairs_Å": {"Cr–Cr": 3.48, "Ti–Ti": 3.54, "Ti–Cr": 3.58}, "lowest_mixture_of_other_formulas": [{"formula": "Ni", "share_of_atoms": 0.5}, {"formula": "TiNi3", "space_group": "P6_3/mmc", "share_of_atoms": 0.333, "formation_energy_eV_per_atom": -0.465, "structure_is_from": "the Materials Project"}, {"formula": "Cr", "share_of_atoms": 0.167}], "energy_above_that_mixture_meV_per_atom": 25}, "structure": {"cell": {"a": 3.543, "c": 10.643}, "sites": [["Ti", "1a", 0, 0, 0], ["Cr", "2g", 0, 0, 0.3364], ["Ni", "1c", 0.5, 0.5, 0], ["Ni", "2e", 0, 0.5, 0.5], ["Ni", "2h", 0.5, 0.5, 0.3336], ["Ni", "4i", 0, 0.5, 0.1684]], "relaxed_in": "r²SCAN", "before_relaxation": {"source": "a calculated one from the Alexandria database", "space_group": "P4/mmm", "cell": {"a": 3.573, "c": 10.725}, "sites": [["Ti", "1a", 0, 0, 0], ["Cr", "2g", 0, 0, 0.3369], ["Ni", "1c", 0.5, 0.5, 0], ["Ni", "2e", 0, 0.5, 0.5], ["Ni", "2h", 0.5, 0.5, 0.3341], ["Ni", "4i", 0, 0.5, 0.1694]]}}, "notes_on_the_results": {"notes": ["The formation energy is relative to ω-Ti (lower in r²SCAN than its usual form), antiferromagnetic bcc Cr and ferromagnetic fcc Ni.", "The relaxed crystal is itself among the listed phases, one from Alexandria."]}, "run_times": {"relaxation_and_ground_state": ["The learned potential PET-OMat, first guess at the structure, which DFT may not use (12 atoms): 8 s on 4 vCPUs (Intel Xeon).", "r²SCAN single point, 6 runs (12 atoms): from 12 s (324 k-points, light settings) to 28 s (324 k-points, spin-polarised, light settings) on 4 vCPUs (AMD EPYC), summing to 2.2 min.", "r²SCAN single point, 14 runs (spin-polarised): from 16 s (24 atoms, 162 k-points, light settings) to 69 s (48 atoms, 96 k-points, light settings) on 16 vCPUs (AMD EPYC), summing to 5.9 min.", "r²SCAN relaxation, 2 runs (spin-polarised, 5 steps): 20 s (12 atoms, 288 k-points) and 82 s (24 atoms, 392 k-points) on 16 vCPUs (AMD EPYC).", "r²SCAN single point with band energies (12 atoms, 784 k-points, bands at 164 k-points, spin-polarised): 25 s on 16 vCPUs (AMD EPYC).", "Together these used 2.3 vCPU-hours."]}}